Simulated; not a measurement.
{"formula": "VP3O9", "space_group": "Cc", "property": "band gap and magnetic moments under pressure", "method": {"name": "r²SCAN+U (U = 1 eV on V), from cells of slightly less and more volume with the shape and atoms relaxed, at 0 K", "program": "dft", "known_error": "In our tests of r²SCAN on nine mostly stiff crystals without moments, the gap's dE/d ln V was on average 1.0 eV from the measured one and its dE/dP 7 meV per GPa, though a soft crystal's error per GPa can be many times that, and those tests say nothing of a magnet's slopes."}, "notes": ["The remaining notes are on the crystal's structure and ground state.", "In our tests on oxides, the gap in r²SCAN with a U missed measured ones by 0.5 eV on average, and was about as often too wide as too narrow.", "r²SCAN+U can choose the wrong magnetic order, or give one to a crystal that really has none."], "caution": "Some of these results are doubtful; see the notes after them.", "values": {"gap_slope_with_pressure_meV_per_GPa": -8.0, "gap_slope_with_log_volume_eV": 0.45, "least_direct_gap_slope_with_log_volume_eV": 0.45, "log_moment_slope_with_log_volume": 0.01, "hydrostatic_bulk_modulus_GPa": 55.6}, "structure": {"cell": {"a": 13.242, "b": 19.169, "c": 9.473, "beta": 127.19}, "sites": [["V", "4a", 0, 0.0796, 0], ["V", "4a", 0.0034, 0.4116, 0.0035], ["V", "4a", 0.4812, 0.2553, 0.9666], ["P", "4a", 0.1287, 0.1958, 0.303], ["P", "4a", 0.1294, 0.1365, 0.8091], ["P", "4a", 0.146, 0.4728, 0.8382], ["P", "4a", 0.2253, 0.3552, 0.7098], ["P", "4a", 0.2529, 0.3135, 0.2546], ["P", "4a", 0.2653, 0.0197, 0.7743], ["P", "4a", 0.348, 0.1369, 0.6541], ["P", "4a", 0.3522, 0.1978, 0.1529], ["P", "4a", 0.3651, 0.4691, 0.6807], ["O", "4a", 0.0179, 0.214, 0.2987], ["O", "4a", 0.0283, 0.1094, 0.818], ["O", "4a", 0.0476, 0.4644, 0.8666], ["O", "4a", 0.0914, 0.1703, 0.6419], ["O", "4a", 0.0987, 0.163, 0.1381], ["O", "4a", 0.1295, 0.4695, 0.2211], ["O", "4a", 0.1288, 0.3086, 0.5641], ["O", "4a", 0.1343, 0.3374, 0.083], ["O", "4a", 0.1534, 0.0183, 0.1232], ["O", "4a", 0.1548, 0.4007, 0.7652], ["O", "4a", 0.22, 0.2609, 0.3525], ["O", "4a", 0.2177, 0.1445, 0.4625], ["O", "4a", 0.2171, 0.1897, 0.9669], ["O", "4a", 0.2282, 0.076, 0.8579], ["O", "4a", 0.2639, 0.4083, 0.6202], ["O", "4a", 0.2824, 0.4761, 0.0251], ["O", "4a", 0.3285, 0.0616, 0.7017], ["O", "4a", 0.3343, 0.2702, 0.2151], ["O", "4a", 0.3403, 0.3667, 0.3878], ["O", "4a", 0.34, 0.324, 0.873], ["O", "4a", 0.3565, 0.1887, 0.7781], ["O", "4a", 0.3678, 0.0209, 0.4307], ["O", "4a", 0.374, 0.1422, 0.278], ["O", "4a", 0.3978, 0.499, 0.8497], ["O", "4a", 0.4524, 0.2095, 0.1293], ["O", "4a", 0.4557, 0.1355, 0.6435], ["O", "4a", 0.4736, 0.4459, 0.6845]], "relaxed_in": "r²SCAN+U (U = 1 eV on V)", "starting_structure": "a measured one from the Crystallography Open Database"}, "ground_state": {"method": "r²SCAN+U", "program": "dft", "energy_above_hull_meV_per_atom": 0, "band_gap_eV": 1.62, "magnetic_order": "ferromagnetic", "kind_of_order_is_decided_in_this_method": false}, "notes_on_the_results": {"notes": ["With 2% less and more volume (steps of 0.02 in ln V), and the shape and atoms relaxed, in the same magnetic order, the pressure changes by +1.14 and −1.08 GPa, which is a bulk modulus of 55.6 GPa. Each 1% of volume changes a by 0.30%, b by 0.26% and c by 0.36%, and the angles too.", "The r²SCAN+U gap changes by −8 meV when squeezed and by +10 meV when stretched, so dE/d ln V is 0.45 eV and dE/dP is −8.0 meV per GPa.", "The gap stays direct, so the least direct gap has nearly the same slope.", "The integral of the spin density's size, which is 0.16 μB per atom, changes by −0.01% when squeezed and by +0.03% when stretched, so d ln m/d ln V is 0.01. The net moment doesn't change.", "A slope of under 1 eV in the volume is within the method's error, so even its sign is unsure.", "The remaining notes are on the crystal's structure and ground state.", "The magnetic order is undecided, since the lowest states are too close to rank with confidence."]}, "run_times": {"this_property": ["r²SCAN+U relaxation in a fixed cell, 7 runs (78 atoms, 45 k-points, spin-polarised): from 7.2 min (6 steps) to 21 min (7 steps) on 16 vCPUs, summing to 93 min.", "r²SCAN+U single point with band energies, 3 runs (78 atoms, 45 k-points, bands at 45 k-points, spin-polarised): 7.3 to 7.8 min each on 16 vCPUs (Intel Xeon), summing to 23 min.", "Together these used 31 vCPU-hours."]}}